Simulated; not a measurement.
{"series": "A molecule parts over two of the surface's atoms (the proton's relay: H₂O; the surface: hydroxylated monoclinic ZrO₂(-111), with 2.3 terminal OH, 2.3 bridging OH and 2.3 H₂O per nm²; the atoms to which its halves are drawn: Zr and OH)", "what_changes": "the etchant", "about": "These values are gathered from the members' own records, and the series may have further members that aren't given here. A pair of members is compared in the methods that have both. The methods disagree on it if two put it in opposite orders, each by more than any stated margin, and it's otherwise too close to tell if one is within that margin. Signs are counted likewise. A percentage is null where the mean size is within the margin. Agreement between methods doesn't show that they're right.", "quantities": [{"quantity": "the adsorption energy, in eV", "methods_and_checks": ["Plane-wave PAW DFT on slabs in VASP 6.6.1, with no zero-point terms. A learned potential proposed the structures, r²SCAN+rVV10 converged them, and any other method is a single point on those. This sort of step hasn't been checked against measurements. Where 17 saddles from the same search were set against experiments, mostly for small molecules on silicon and metals, r²SCAN+rVV10's energy from the gas was off by 0.38 eV on average (70% of their mean size), and too low in 16. These checks, and any counts of repeated searches, are from calculations in our DFT code, another code. The quickest 26 of 28 steps that were searched afresh in both codes had the same sort of outcome, though in one a search found only a part of the path. Their r²SCAN+rVV10 barriers and other energies differed by a mean 0.018 eV (under 2%), and by at most 0.05 eV but for two reaction energies (0.13 and 0.28 eV), whose searches probably found different products. The other 2 weren't compared. RPBE has no dispersion term, so can put a state that dispersion binds, as it does a large adsorbed molecule, far too high. The methods' agreement is therefore also counted without it."], "members": [{"member": "HCl", "r²SCAN+rVV10": -1.45, "HSE06-D3(BJ)": -1.35, "rev-vdW-DF2": -1.25, "RPBE": -0.22}, {"member": "HF", "r²SCAN+rVV10": -1.75, "HSE06-D3(BJ)": -1.56, "rev-vdW-DF2": -1.56, "RPBE": -0.73}], "agreement": {"margin": 0.03, "all methods but RPBE": {"on_each_member's_sign": {"agree": 2, "disagree": 0}, "on_each_pair's_order": {"agree": 1, "disagree": 0}}, "all methods": {"on_each_member's_sign": {"agree": 2, "disagree": 0}, "on_each_pair's_order": {"agree": 1, "disagree": 0}}, "HSE06-D3(BJ) against r²SCAN+rVV10": {"on_each_member's_sign": {"agree": 2, "disagree": 0}, "on_each_pair's_order": {"agree": 1, "disagree": 0}, "mean_difference": 0.145, "mean_absolute_difference_as_percent_of_the_mean_size": 9.1, "mean_absolute_difference_in_changes_between_members_as_percent_of_their_mean_size": 30.0}, "rev-vdW-DF2 against r²SCAN+rVV10": {"on_each_member's_sign": {"agree": 2, "disagree": 0}, "on_each_pair's_order": {"agree": 1, "disagree": 0}, "mean_difference": 0.195, "mean_absolute_difference_as_percent_of_the_mean_size": 12.2, "mean_absolute_difference_in_changes_between_members_as_percent_of_their_mean_size": 3.3}, "RPBE against r²SCAN+rVV10": {"on_each_member's_sign": {"agree": 2, "disagree": 0}, "on_each_pair's_order": {"agree": 1, "disagree": 0}, "mean_difference": 1.12, "mean_absolute_difference_as_percent_of_the_mean_size": 70.3, "mean_absolute_difference_in_changes_between_members_as_percent_of_their_mean_size": 70.0}}}, {"quantity": "the reaction energy, in eV", "methods_and_checks": ["Plane-wave PAW DFT on slabs in VASP 6.6.1, with no zero-point terms. A learned potential proposed the structures, r²SCAN+rVV10 converged them, and any other method is a single point on those. This sort of step hasn't been checked against measurements. Where 17 saddles from the same search were set against experiments, mostly for small molecules on silicon and metals, r²SCAN+rVV10's energy from the gas was off by 0.38 eV on average (70% of their mean size), and too low in 16. These checks, and any counts of repeated searches, are from calculations in our DFT code, another code. The quickest 26 of 28 steps that were searched afresh in both codes had the same sort of outcome, though in one a search found only a part of the path. Their r²SCAN+rVV10 barriers and other energies differed by a mean 0.018 eV (under 2%), and by at most 0.05 eV but for two reaction energies (0.13 and 0.28 eV), whose searches probably found different products. The other 2 weren't compared. RPBE has no dispersion term, so can put a state that dispersion binds, as it does a large adsorbed molecule, far too high. The methods' agreement is therefore also counted without it."], "members": [{"member": "HCl", "note": "It's to the lowest product found, which is at another bond or site than the path. The path's own is -0.42 eV in r²SCAN+rVV10.", "r²SCAN+rVV10": -0.49, "HSE06-D3(BJ)": -0.61, "rev-vdW-DF2": -0.44, "RPBE": -0.41}, {"member": "HF", "note": "It's to the lowest product found, which is at another bond or site than the path. The path's own is -0.28 eV in r²SCAN+rVV10.", "r²SCAN+rVV10": -0.51, "HSE06-D3(BJ)": -0.47, "rev-vdW-DF2": -0.47, "RPBE": -0.57}], "agreement": {"margin": 0.03, "all methods but RPBE": {"on_each_member's_sign": {"agree": 2, "disagree": 0}, "on_each_pair's_order": {"agree": 0, "disagree": 0, "too_close_to_tell": 1}}, "all methods": {"on_each_member's_sign": {"agree": 2, "disagree": 0}, "on_each_pair's_order": {"agree": 0, "disagree": 1}}, "HSE06-D3(BJ) against r²SCAN+rVV10": {"on_each_member's_sign": {"agree": 2, "disagree": 0}, "on_each_pair's_order": {"agree": 0, "disagree": 0, "too_close_to_tell": 1}, "mean_difference": -0.04, "mean_absolute_difference_as_percent_of_the_mean_size": 16.0, "mean_absolute_difference_in_changes_between_members_as_percent_of_their_mean_size": null}, "rev-vdW-DF2 against r²SCAN+rVV10": {"on_each_member's_sign": {"agree": 2, "disagree": 0}, "on_each_pair's_order": {"agree": 0, "disagree": 0, "too_close_to_tell": 1}, "mean_difference": 0.045, "mean_absolute_difference_as_percent_of_the_mean_size": 9.0, "mean_absolute_difference_in_changes_between_members_as_percent_of_their_mean_size": null}, "RPBE against r²SCAN+rVV10": {"on_each_member's_sign": {"agree": 2, "disagree": 0}, "on_each_pair's_order": {"agree": 0, "disagree": 0, "too_close_to_tell": 1}, "mean_difference": 0.01, "mean_absolute_difference_as_percent_of_the_mean_size": 14.0, "mean_absolute_difference_in_changes_between_members_as_percent_of_their_mean_size": null}}}]}